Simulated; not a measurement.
{"material": "amorphous SiO₂/largely crystalline HfO₂ with an oxide layer of 75% Ta and 25% Lu", "family": "dipole layers between amorphous silica and largely crystalline hafnia", "design": {"dopant": "Lu", "codopant": "Ta", "share": 75}, "added_cations_1e14_per_cm2": {"Lu": 1.81, "Ta": 5.44}, "method": "Learned potentials made this structure. NEP89 quenched the two films, and PET-MAD relaxed them, and then, with every mass set to 25 u, melted the middle of the stack at 5000 K, held it at 3200 K for 4.5 ps, cooled it to 1400 K in 9 ps and then to 100 K, and relaxed it. r²SCAN at 500 eV (PAW, Γ point, dipole correction) then relaxed it for up to 12 steps, towards 0.12 eV/Å. Atoms tagged 0 stayed where the potentials put them, and those tagged 2 moved as one body. The undoped stacks' and crystalline oxides' values were calculated beforehand in the DFT code, with the same PAW files. A threshold shift is the vacuum step of a blank, which is the same stack with a layer of HfO₂, less this stack's.", "check_against_measurements": "This method missed its check: for six elements, differences between mean shifts were 0.32 V off, where 0.25 was allowed and predicting no change gives 0.44. That supports a large change's direction, and not its size. The other quantities are unchecked. No measured shift was compared for Lu.", "limits": "There is no silicon channel, gate metal or fixed charge, and the layer was put at the interface by hand. The potentials have no explicit long-range electrostatics. PET-MAD's energies favour large dipoles more than r²SCAN's do, so it probably exaggerates differences between layers. The slab's free faces can set its gap. The melt's height is fixed by an assumed volume for each oxide, which the added thickness mostly repeats.", "note": "This is one small glass. Its step scatters from glass to glass by 0.6 to 1.2 V, depending on the layer, so only the mean of many is a prediction. A state's shares are as the DFT code divides it among the atoms, and another division would give other shares.", "zero_of_the_shifts": "The blank only adds HfO₂ to HfO₂, which should shift nothing, yet its vacuum step lies 0.26 ± 0.05 V from that of the stack with no layer, for an unknown cause. So the zero of these shifts is unsure by about that much, and those from the blank were mostly more negative than the measured ones.", "threshold_shift_of_all_cells_V": {"mean": 0.035, "standard_error": 0.078, "cells": 127, "mean_from_the_stack_with_no_layer": 0.296}, "r2SCAN": {"vacuum_step_hafnia_less_silica_eV": -1.181, "slab_gap_eV": 3.545, "highest_filled_state_shares": {"Si": 0.0, "O": 0.94, "Hf": 0.06, "Lu": 0.0, "Ta": 0.0}, "lowest_empty_state_shares": {"Si": 0.01, "O": 0.33, "Hf": 0.01, "Lu": 0.0, "Ta": 0.64}, "threshold_shift_V": -1.124, "largest_force_left_eV_per_angstrom": 0.076, "dopants": {"Lu": {"effective_coordination_number": 5.47, "oxygen_bond_angstrom": 2.243, "share_of_its_oxygens_on_Si": 0.15, "share_of_its_oxygens_on_Hf": 0.92}, "Ta": {"effective_coordination_number": 4.87, "oxygen_bond_angstrom": 1.933, "share_of_its_oxygens_on_Si": 0.25, "share_of_its_oxygens_on_Hf": 0.64}}, "Si_O_Si_bridges": 43, "oxygens_on_one_Si": 10, "O_O_bonds": 0}, "structure_from_the_learned_potentials": {"cell_angstrom": [10.5, 10.5, 30.0], "elements": "Si O Si Si Si O O Si O O Si O O O O O Si O Si O O O O Si O Si Si O O O O Si O O O Si Si Si O O O Si Si Si Si O Si O O O O O O Si O O Si O O O O O O O O O Si O O Si O O Hf Hf O O O O Hf O Hf O O O O O O O Hf O O O O Hf Hf O O O Hf Hf O O Hf Hf O O O Hf O O O O O O O Hf Hf O Hf O O O O O O O O Hf O Hf O Hf Hf O O Hf O Hf O Hf O Hf Hf O Lu O O O O O O Ta O O O O O Lu Ta Ta Ta O O O O O Ta O O Ta", "tags": "00010100000110000111010101100011010000111011011010101100001101001110101121222121112211121121222212212221221122112221221111221112121121122122111111111111111111111111111111", "positions_angstrom": [[4.517, 4.554, 6.355], [3.075, 4.313, 7.048], [4.161, 9.939, 6.372], [8.015, 1.488, 12.234], [8.043, 7.101, 6.438], [4.259, 0.543, 10.401], [4.951, 3.144, 5.699], [3.866, 0.668, 8.853], [1.1, 3.578, 8.715], [8.564, 9.489, 8.804], [5.426, 1.963, 6.716], [10.141, 9.204, 10.998], [0.768, 4.87, 15.458], [9.339, 2.092, 8.443], [1.422, 2.11, 6.608], [8.844, 5.83, 5.841], [1.598, 0.598, 7.189], [7.725, 8.26, 10.953], [3.791, 9.738, 11.249], [8.202, 0.456, 10.988], [9.036, 8.365, 6.5], [3.298, 6.366, 11.384], [6.899, 2.22, 7.281], [8.933, 4.246, 11.837], [2.257, 0.732, 8.667], [4.772, 6.898, 10.971], [8.648, 9.492, 10.424], [7.51, 6.721, 7.935], [4.508, 1.939, 8.07], [8.569, 0.456, 6.546], [1.165, 7.716, 12.636], [7.465, 6.994, 11.938], [5.689, 4.797, 7.462], [5.881, 4.727, 17.625], [2.621, 10.382, 6.153], [6.006, 6.187, 8.234], [9.541, 4.578, 6.557], [8.461, 1.982, 7.062], [2.192, 9.58, 11.102], [5.503, 6.11, 9.758], [8.236, 5.656, 11.451], [9.264, 9.726, 7.336], [2.432, 6.614, 12.75], [5.618, 6.278, 17.281], [1.624, 3.633, 7.162], [1.034, 2.62, 13.857], [0.191, 1.223, 13.932], [5.227, 0.574, 5.901], [4.152, 2.533, 13.32], [0.638, 4.596, 6.298], [1.831, 5.169, 13.128], [5.017, 7.252, 7.513], [0.668, 10.244, 13.25], [0.91, 9.198, 11.979], [9.304, 4.631, 8.19], [4.519, 5.859, 5.364], [5.155, 7.275, 5.887], [0.322, 10.137, 7.381], [5.882, 6.746, 12.14], [4.578, 8.474, 10.652], [6.736, 7.377, 5.503], [0.408, 5.312, 17.902], [4.384, 8.617, 5.466], [4.37, 9.854, 8.012], [2.358, 9.695, 15.219], [9.902, 3.718, 10.645], [0.75, 4.266, 13.955], [8.979, 3.137, 6.04], [1.857, 7.398, 15.816], [10.008, 3.449, 9.075], [4.111, 10.027, 12.797], [9.795, 4.453, 13.198], [3.717, 2.82, 23.116], [1.764, 6.342, 20.483], [8.96, 1.409, 22.63], [3.719, 1.448, 24.59], [1.97, 3.938, 22.813], [8.75, 2.729, 18.928], [0.218, 2.823, 23.111], [7.184, 7.722, 20.964], [5.639, 0.93, 20.603], [2.001, 9.852, 19.071], [5.466, 1.409, 22.63], [3.715, 6.707, 24.561], [3.743, 1.756, 17.402], [0.162, 10.491, 20.752], [8.344, 5.383, 18.658], [1.972, 9.194, 22.802], [5.64, 6.431, 20.598], [7.29, 5.223, 20.825], [7.218, 4.268, 24.634], [0.343, 7.869, 20.799], [3.714, 4.265, 24.636], [0.22, 8.078, 23.082], [5.466, 5.416, 24.2], [8.966, 3.935, 22.819], [5.014, 4.606, 19.98], [3.723, 9.504, 24.62], [8.97, 0.153, 24.208], [2.148, 0.805, 20.681], [5.465, 3.936, 22.824], [0.22, 4.268, 24.629], [7.22, 8.074, 23.086], [3.781, 3.316, 18.974], [0.217, 6.708, 24.554], [5.463, 6.663, 22.608], [10.488, 5.302, 20.504], [8.851, 6.542, 20.339], [5.475, 9.192, 22.805], [1.97, 6.667, 22.604], [3.78, 2.3, 20.919], [7.157, 2.57, 20.975], [7.215, 1.45, 24.591], [0.222, 9.505, 24.62], [0.219, 1.449, 24.581], [8.888, 1.258, 20.505], [3.722, 8.075, 23.083], [7.215, 6.708, 24.562], [0.291, 8.903, 15.42], [5.658, 2.161, 18.879], [9.335, 0.246, 18.682], [7.369, 0.044, 20.756], [8.962, 6.664, 22.604], [7.224, 9.504, 24.625], [9.204, 7.939, 18.88], [2.269, 4.493, 19.858], [0.118, 2.575, 20.969], [1.969, 5.416, 24.192], [3.713, 7.459, 20.827], [7.215, 2.821, 23.117], [2.01, 2.056, 19.144], [9.012, 1.809, 16.988], [8.967, 5.415, 24.195], [0.466, 9.386, 17.262], [2.317, 7.068, 18.592], [5.472, 0.153, 24.209], [1.973, 1.411, 22.628], [7.012, 3.93, 19.294], [8.97, 9.193, 22.803], [1.973, 0.154, 24.206], [4.953, 0.635, 15.436], [0.484, 3.574, 19.262], [3.811, 8.784, 19.14], [8.654, 9.584, 15.178], [9.079, 5.396, 16.665], [9.484, 7.299, 15.647], [5.727, 8.559, 15.01], [7.116, 0.995, 16.961], [7.018, 6.753, 16.485], [4.037, 9.36, 17.136], [6.728, 0.991, 13.039], [5.336, 0.674, 17.347], [7.81, 3.063, 11.892], [3.038, 4.404, 17.342], [5.36, 7.195, 18.665], [8.568, 3.447, 16.129], [5.45, 10.082, 18.935], [1.798, 0.842, 17.159], [7.605, 8.086, 15.115], [1.955, 5.834, 16.99], [10.449, 9.278, 19.171], [0.086, 0.782, 15.498], [9.283, 1.457, 13.218], [3.464, 7.34, 13.765], [7.975, 7.388, 13.421], [0.381, 2.452, 17.474], [3.729, 8.361, 15.392], [3.842, 10.182, 20.758], [4.241, 6.67, 16.423], [4.951, 1.025, 13.639]]}, "structure_after_r2SCAN": {"cell_angstrom": [10.5, 10.5, 30.0], "elements": "Si O Si Si Si O O Si O O Si O O O O O Si O Si O O O O Si O Si Si O O O O Si O O O Si Si Si O O O Si Si Si Si O Si O O O O O O Si O O Si O O O O O O O O O Si O O Si O O Hf Hf O O O O Hf O Hf O O O O O O O Hf O O O O Hf Hf O O O Hf Hf O O Hf Hf O O O Hf O O O O O O O Hf Hf O Hf O O O O O O O O Hf O Hf O Hf Hf O O Hf O Hf O Hf O Hf Hf O Lu O O O O O O Ta O O O O O Lu Ta Ta Ta O O O O O Ta O O Ta", "tags": "00010100000110000111010101100011010000111011011010101100001101001110101121222121112211121121222212212221221122112221221111221112121121122122111111111111111111111111111111", "positions_angstrom": [[4.517, 4.554, 6.355], [3.075, 4.313, 7.048], [4.161, 9.939, 6.372], [8.075, 1.188, 12.385], [8.043, 7.101, 6.438], [4.252, 0.46, 10.395], [4.951, 3.144, 5.699], [3.866, 0.668, 8.853], [1.1, 3.578, 8.715], [8.564, 9.489, 8.804], [5.426, 1.963, 6.716], [10.239, 8.907, 10.868], [1.102, 4.273, 15.427], [9.339, 2.092, 8.443], [1.422, 2.11, 6.608], [8.844, 5.83, 5.841], [1.598, 0.598, 7.189], [7.838, 8.002, 10.925], [3.841, 9.607, 11.205], [8.288, 0.181, 11.122], [9.036, 8.365, 6.5], [3.413, 6.192, 11.355], [6.899, 2.22, 7.281], [9.009, 4.016, 11.953], [2.257, 0.732, 8.667], [4.874, 6.795, 11.002], [8.723, 9.279, 10.417], [7.51, 6.721, 7.935], [4.508, 1.939, 8.07], [8.569, 0.456, 6.546], [1.256, 7.395, 12.533], [7.548, 6.851, 12.039], [5.689, 4.797, 7.462], [6.044, 4.04, 17.691], [2.621, 10.382, 6.153], [6.006, 6.187, 8.234], [9.541, 4.578, 6.557], [8.461, 1.982, 7.062], [2.289, 9.259, 10.955], [5.584, 6.041, 9.763], [8.278, 5.44, 11.726], [9.264, 9.726, 7.336], [2.493, 6.277, 12.698], [5.705, 5.576, 17.357], [1.624, 3.633, 7.162], [1.113, 2.165, 13.756], [0.287, 0.762, 13.923], [5.227, 0.574, 5.901], [4.176, 2.235, 13.824], [0.638, 4.596, 6.298], [1.904, 4.799, 13.003], [5.017, 7.252, 7.513], [0.812, 9.965, 13.055], [1.013, 8.881, 11.852], [9.304, 4.631, 8.19], [4.519, 5.859, 5.364], [5.155, 7.275, 5.887], [0.322, 10.137, 7.381], [5.955, 6.611, 12.189], [4.733, 8.377, 10.685], [6.736, 7.377, 5.503], [0.49, 4.509, 17.904], [4.384, 8.617, 5.466], [4.37, 9.854, 8.012], [2.349, 9.046, 15.256], [9.906, 3.673, 10.648], [0.932, 3.814, 13.892], [8.979, 3.137, 6.04], [1.948, 6.776, 16.007], [10.008, 3.449, 9.075], [4.058, 9.898, 12.766], [9.926, 4.098, 13.286], [3.777, 1.947, 23.219], [1.82, 5.547, 20.575], [9.02, 0.536, 22.734], [3.779, 0.574, 24.694], [2.03, 3.064, 22.917], [8.825, 1.93, 19.009], [0.278, 1.95, 23.214], [7.251, 6.9, 21.055], [5.709, 0.121, 20.697], [2.029, 9.001, 19.264], [5.526, 0.536, 22.733], [3.775, 5.834, 24.664], [3.814, 1.099, 17.489], [0.188, 9.668, 20.881], [8.46, 4.583, 18.752], [2.032, 8.321, 22.905], [5.701, 5.632, 20.692], [7.357, 4.417, 20.892], [7.278, 3.395, 24.738], [0.371, 7.042, 20.924], [3.774, 3.392, 24.739], [0.281, 7.204, 23.185], [5.526, 4.542, 24.303], [9.026, 3.062, 22.922], [5.085, 3.826, 20.047], [3.784, 8.63, 24.723], [9.03, -0.72, 24.311], [2.187, 0.001, 20.775], [5.526, 3.062, 22.927], [0.28, 3.395, 24.732], [7.28, 7.201, 23.19], [3.81, 2.54, 19.123], [0.277, 5.834, 24.657], [5.523, 5.789, 22.711], [10.543, 4.497, 20.552], [8.927, 5.746, 20.426], [5.535, 8.319, 22.908], [2.03, 5.794, 22.707], [3.821, 1.496, 21.038], [7.222, 1.749, 21.064], [7.275, 0.576, 24.695], [0.282, 8.632, 24.723], [0.28, 0.576, 24.684], [8.931, 0.45, 20.596], [3.782, 7.202, 23.187], [7.275, 5.835, 24.666], [0.385, 8.255, 15.563], [5.699, 1.404, 19.003], [9.35, -0.567, 18.794], [7.417, -0.78, 20.857], [9.022, 5.791, 22.708], [7.284, 8.631, 24.729], [9.343, 7.103, 18.921], [2.298, 3.69, 19.978], [0.189, 1.74, 21.052], [2.029, 4.542, 24.296], [3.779, 6.662, 20.939], [7.275, 1.948, 23.22], [2.063, 1.239, 19.232], [9.104, 1.046, 16.994], [9.027, 4.542, 24.298], [0.553, 8.754, 17.37], [2.372, 6.29, 18.714], [5.533, -0.72, 24.312], [2.034, 0.538, 22.732], [7.091, 3.145, 19.362], [9.03, 8.319, 22.906], [2.033, -0.72, 24.309], [4.97, -0.055, 15.524], [0.504, 2.772, 19.348], [3.869, 8.012, 19.252], [8.707, 9.051, 15.719], [9.089, 4.744, 16.76], [9.528, 6.646, 15.617], [5.784, 7.953, 15.289], [7.129, 0.448, 17.051], [7.113, 6.094, 16.582], [3.908, 8.731, 17.267], [6.714, 0.774, 13.12], [5.391, 0.006, 17.448], [7.971, 2.767, 12.018], [3.176, 3.713, 17.5], [5.41, 6.452, 18.757], [8.747, 2.746, 16.226], [5.521, 9.324, 18.962], [1.919, 0.107, 17.2], [7.692, 7.573, 15.337], [2.051, 5.076, 17.056], [10.508, 8.509, 19.288], [0.241, 0.177, 15.454], [9.277, 1.007, 13.436], [3.481, 6.887, 13.826], [8.016, 7.397, 13.489], [0.443, 1.647, 17.57], [3.761, 7.712, 15.549], [3.924, 9.394, 20.837], [4.334, 5.976, 16.488], [4.967, 0.692, 13.83]]}, "run_times": ["melt and quench of 2 cells with the learned potential PET-MAD, 64 runs (170 atoms): 3,289 to 6,056 s each on 4 vCPUs (AMD EPYC, Intel Xeon).", "r²SCAN relaxation, 127 runs (170 atoms): 133 to 1,243 s each on 16 vCPUs (AMD EPYC, Intel Xeon).", "HSE06 single point, 4 runs (170 atoms): 658 to 1,104 s each on 16 vCPUs (AMD EPYC, Intel Xeon)."]}